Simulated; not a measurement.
{"what": "The least recoil energy that knocks Cl off a surface, as in sputtering and in the ion step of plasma atomic layer etching", "surface": "β-Si₃N₄(0001) with 6.0 NH₂ and 6.0 NH per nm², then modified (NH₂ replaced by Cl: 1 in the cell, or 0.7 per nm²)", "kick": "It's given to the Cl atom, along the outward normal.", "series": "Other records change the material, its ending, the modifier, its coverage, the kicked atoms or the angle.", "method": "Born–Oppenheimer molecular dynamics in plane-wave PAW DFT, with r²SCAN in VASP, a cutoff of 400 eV and no dipole correction. It has Γ alone, Gaussian smearing of 0.08 eV, whose free energy it follows, and the PAW files Cl, H, N and Si.", "search": "The kicked atoms are given one common velocity, and the rest start still, at 0 K. Velocity Verlet moves them on VASP's forces, with no thermostat and a time step that keeps each move under about 0.1 Å. As bonds stretch, the electrons are solved again from spin-polarised starts, and a lower state is taken. A trial near the threshold then goes back to about where that state became the lower. The energy that it still gains is added to the outward motion of the kicked atoms and their ligands. A trial ends once the leading atom has turned back, or has come clear, with whatever it carries, by 2.5 Å more than the covalent radii's sum and at least 4 Å, or by 0.8 Å less once it's over the whole slab and pulled by under 0.2 eV/Å. One that does neither in 1.6 ps or 700 steps, or that nears the slab's next image, counts as not leaving. One that is clear counts as leaving if it has energy to spare. That is its kinetic energy along the normal, less the binding that remains and the numerical drift of the total energy, of which a hot molecule, or one with atoms that weren't kicked, is charged only its rise's share. The binding comes from the slab and the fragment calculated apart, each neutral and as it stands. Kicks are tried until one that takes it off and one that doesn't lie within 6%. That assumes that a stronger kick never does less, which can fail where the atom runs into others or can take them with it. Where that seemed likely, a weaker kick was tried too.", "limits": "This is one site and one direction, and counts only the first flight. What leaves is taken to be neutral, and the electrons stay in their lowest state that was found. Their total spin is free to change, which a real flight may be too quick for, and would then cost more. There are no vibrations, which would spread the threshold, and no spin–orbit coupling, which would lower it for a heavy open-shell atom. It isn't the ion energy at which sputtering begins, since an ion passes on only part of its energy, and that has to be turned outwards.", "check_against_measurements": "Three thresholds in r²SCAN were checked against electron-beam damage. A threshold's largest part is the energy to free an atom, which was checked by 24 elements' cohesive energies, without zero-point or spin–orbit terms. In r²SCAN those are a mean of 0.36 eV (6%) off, and the differences between elements 0.51 eV (25%), of which 94% have the right sign. The three thresholds meet the marks that were set beforehand, and those differences miss theirs, of 20%. Neither check has a surface of this sort, so it's unchecked.", "slab": "ClH₄₃N₆₈Si₄₅, over 150 Å². The slab was cut from the bulk crystal, with five atomic planes. Its lowest layers are held at the bulk's places, and their cut bonds are capped with H. Its top was annealed with the learned potential PET-MAD-S 1.6, and r²SCAN+rVV10 then chose among several forms. Of the surface before its modification: The crystal's own narrow channels run straight through the slab, to its held back. The modified layer is the lowest, in r²SCAN+rVV10 in our DFT code, of those that learned potentials proposed after 4,247 trial structures. A plasma leaves a layer that is less ordered, and often thicker. Its lattice is r²SCAN+rVV10's, from our DFT code. Its free atoms were relaxed in r²SCAN in VASP, to a largest force of 0.04 eV/Å.", "threshold_in_r²SCAN": {"eV": 6.26, "between_eV": [6.114, 6.45], "found": "where the spare energy vanishes, by interpolation", "the_Cl_leaves_just_above_it_as": "Cl", "ratio_to_the_frozen_removal_energy": 1.27}, "doubts": ["Some of these results are doubtful; see the notes after them."], "the_kicked_atoms": {"about": "In r²SCAN, before the kick. Bonds are judged by distance, up to 1.25 times the covalent radii's sum, but none is counted between a compound's cations, and only one for an H on a non-metal. Bader's charges scatter by about 0.1 e between like atoms.", "kicked_mass_Da": 35.5, "depth_of_the_Cl_under_the_highest_atom_Å": 0.48, "bonds_to_the_rest_Å": {"Cl–Si": [2.1]}, "Bader_charges_e": {"the_kicked_Cl": -0.79, "mean_of_the_atoms_that_hold_it": {"Si": 3.03}}, "the_slab's_gap_on_these_k_points_eV": 4.18}, "frozen_removal_energy": {"about": "The energy to take the kicked atoms far away with every atom frozen, theirs and the slab's, as single points on the r²SCAN structure. The slab and the free atoms are each neutral, and each the lowest that a few starting spins led to. The other methods start from r²SCAN's electronic states, and only rVV10 has long-range dispersion. Nothing relaxes, so it's more than a desorption energy.", "eV": {"r²SCAN": 4.93, "r²SCAN+rVV10": 5.07, "PBEsol": 5.19, "RPBE": 4.55, "HSE06": 4.89}, "the_methods": "agree that it costs energy", "spread_eV": 0.64, "spread_%_of_r²SCAN's": 13.0, "moments_in_r²SCAN_μB": {"free Cl": 1, "the slab that is left": 1.0}}, "trials_in_r²SCAN": [{"kick_eV": 6.114, "outcome": "Cl comes clear, but would fall back", "after_fs": 60, "steps_calculated": 40, "highest_rise_Å": 2.7, "kinetic_energy_along_the_normal_eV": 2.41, "binding_that_remains_eV": 2.55, "spare_eV": -0.19, "drift_of_the_total_energy_%_of_the_kick": 0.8}, {"kick_eV": 6.45, "outcome": "Cl leaves", "after_fs": 57, "steps_calculated": 38, "highest_rise_Å": 2.68, "kinetic_energy_along_the_normal_eV": 2.76, "binding_that_remains_eV": 2.45, "spare_eV": 0.26, "drift_of_the_total_energy_%_of_the_kick": 0.8}, {"kick_eV": 7.202, "outcome": "Cl leaves", "after_fs": 52, "steps_calculated": 35, "highest_rise_Å": 2.69, "kinetic_energy_along_the_normal_eV": 3.51, "binding_that_remains_eV": 2.27, "spare_eV": 1.19, "drift_of_the_total_energy_%_of_the_kick": 0.7}], "the_slowest_flight_that_left": {"about": "In r²SCAN, after the kick of 6.45 eV. The rise, the kinetic energy and the pull are along the normal, for the centre of mass of the kicked atoms with any ligands that hung on them, less any that have broken away. Their moment is that within the PAW spheres, which hold only part of it.", "columns": ["fs", "rise_Å", "kinetic_energy_eV", "the_cell's_potential_energy_eV", "pull_back_eV_per_Å", "moment_μB"], "rows": [[8.8, 0.51, 5.7, 0.74, 2.14, 0.0], [19.3, 1.06, 4.56, 1.83, 1.84, 0.0], [29.8, 1.56, 3.77, 2.58, 1.34, 0.0], [40.3, 2.02, 3.25, 3.03, 0.95, 0.0], [52.3, 2.51, 2.87, 3.31, 0.65, 0.0]], "hardest_pull_eV_per_Å": 2.16, "at_a_rise_of_Å": 0.59, "as_Cl_comes_clear": {"angle_from_the_normal_deg": 8, "kinetic_energy_of_its_sideways_motion_eV": 0.05, "kinetic_energy_of_the_slab_eV": 0.3, "largest_move_of_an_atom_of_the_slab_Å": 0.29}}, "least_energy_of_a_particle_that_could_give_the_kick": {"about": "By the kinematics of one elastic head-on collision, from the r²SCAN threshold. They hold only for one direct hit from behind the atom, as by an electron that has crossed a thin foil, and aren't thresholds for a plasma's ions.", "an_ion_eV": {"He": 17.2, "Ne": 6.77, "Ar": 6.28, "Kr": 7.49, "Xe": 9.34}, "an_electron_keV": 92.7}, "tests_of_the_method": {"The frozen removal energy in r²SCAN on a shifted 2×2 mesh": {"eV": 4.93, "difference_eV": 0.0, "difference_%": 0.0}}, "structure": {"about": "In Å, with atoms counted from 0.", "cell": [[13.158, 0.0, 0.0], [-6.579, 11.395, 0.0], [0.0, 0.0, 23.3]], "symbols": ["Si", "Si", "Si", "Si", "Si", "Si", "Si", "Si", "Si", "N", "N", "N", "N", "N", "N", "N", "N", "N", "N", "N", "N", "Si", "Si", "Si", "Si", "Si", "Si", "Si", "Si", "Si", "N", "N", "N", "N", "N", "N", "N", "N", "N", "N", "N", "N", "H", "H", "H", "H", "H", "H", "H", "H", "H", "H", "H", "H", "H", "H", "H", "H", "H", "H", "Si", "Si", "Si", "Si", "Si", "Si", "Si", "Si", "Si", "N", "N", "N", "N", "N", "N", "N", "N", "N", "N", "N", "N", "Si", "Si", "Si", "Si", "Si", "Si", "Si", "Si", "Si", "N", "N", "N", "N", "N", "N", "N", "N", "N", "N", "N", "N", "Si", "Si", "Si", "Si", "Si", "Si", "Si", "Si", "Si", "N", "N", "N", "N", "N", "N", "N", "N", "N", "N", "N", "N", "H", "H", "H", "H", "H", "H", "H", "H", "N", "N", "H", "H", "H", "N", "H", "N", "N", "H", "H", "H", "N", "H", "H", "N", "H", "H", "H", "N", "H", "H", "Cl", "H", "H", "H"], "positions": [[1.52, 2.207, 3.197], [1.52, 9.804, 3.197], [8.099, 6.006, 3.197], [3.908, 4.011, 3.197], [10.487, 0.212, 3.197], [-2.672, 7.809, 3.197], [1.152, 5.177, 3.197], [7.731, 1.378, 3.197], [7.731, 8.975, 3.197], [2.193, 3.798, 3.197], [8.772, 0.0, 3.197], [-4.386, 7.597, 3.197], [-0.203, 9.989, 3.197], [6.376, 6.19, 3.197], [-0.203, 2.392, 3.197], [4.609, 2.426, 3.197], [4.609, 10.023, 3.197], [-1.97, 6.225, 3.197], [-4.406, 10.375, 3.197], [2.173, 6.577, 3.197], [8.752, 2.779, 3.197], [5.059, 1.591, 4.649], [5.059, 9.188, 4.649], [-1.52, 5.39, 4.649], [-3.908, 11.183, 4.649], [2.672, 7.384, 4.649], [9.251, 3.586, 4.649], [-1.152, 10.017, 4.649], [5.427, 6.218, 4.649], [-1.152, 2.42, 4.649], [4.386, 0.0, 4.649], [4.386, 7.597, 4.649], [-2.193, 3.798, 4.649], [0.203, 5.205, 4.649], [6.782, 1.406, 4.649], [6.782, 9.003, 4.649], [1.97, 1.372, 4.649], [1.97, 8.969, 4.649], [8.549, 5.171, 4.649], [4.406, 4.818, 4.649], [10.985, 1.02, 4.649], [-2.173, 8.617, 4.649], [4.546, 1.866, 2.36], [4.546, 9.463, 2.36], [-2.033, 5.664, 2.36], [-3.89, 10.602, 2.359], [2.69, 6.803, 2.359], [9.268, 3.005, 2.359], [-0.657, 10.323, 2.36], [5.922, 6.525, 2.36], [-0.657, 2.727, 2.36], [1.971, 1.461, 2.0], [1.971, 9.058, 2.0], [8.55, 5.26, 2.0], [4.328, 4.775, 2.0], [10.907, 0.976, 2.0], [-2.251, 8.573, 2.0], [0.28, 5.159, 2.0], [6.859, 1.361, 2.0], [6.859, 8.958, 2.0], [1.505, 2.208, 6.103], [1.506, 9.805, 6.103], [8.087, 6.01, 6.1], [3.914, 3.997, 6.103], [10.493, 0.2, 6.104], [-2.665, 7.8, 6.102], [1.16, 5.188, 6.102], [7.737, 1.388, 6.103], [7.737, 8.991, 6.102], [2.193, 3.798, 6.13], [8.773, 0.0, 6.129], [-4.387, 7.599, 6.126], [-0.22, 9.986, 6.094], [6.361, 6.185, 6.098], [-0.221, 2.391, 6.095], [4.619, 2.413, 6.094], [4.617, 10.009, 6.093], [-1.963, 6.212, 6.096], [-4.399, 10.391, 6.095], [2.181, 6.591, 6.094], [8.753, 2.797, 6.094], [5.076, 1.585, 7.556], [5.072, 9.187, 7.558], [-1.501, 5.383, 7.554], [-3.913, 11.202, 7.558], [2.666, 7.401, 7.557], [9.247, 3.593, 7.558], [-1.162, 10.006, 7.558], [5.409, 6.204, 7.556], [-1.165, 2.405, 7.559], [4.385, -0.001, 7.649], [4.386, 7.597, 7.65], [-2.193, 3.799, 7.65], [0.217, 5.215, 7.556], [6.792, 1.406, 7.552], [6.792, 9.02, 7.553], [1.952, 1.379, 7.557], [1.951, 8.973, 7.556], [8.541, 5.179, 7.564], [4.409, 4.8, 7.558], [10.989, 1.002, 7.556], [-2.169, 8.601, 7.554], [1.538, 2.209, 9.023], [1.537, 9.802, 9.023], [8.101, 6.045, 8.987], [3.898, 4.023, 9.024], [10.471, 0.233, 9.025], [-2.68, 7.831, 9.018], [1.146, 5.161, 9.02], [7.718, 1.359, 9.02], [7.715, 8.973, 9.018], [2.192, 3.798, 9.186], [8.768, -0.004, 9.183], [-4.387, 7.609, 9.146], [-0.16, 10.007, 8.942], [6.416, 6.214, 8.943], [-0.156, 2.415, 8.937], [4.566, 2.455, 8.934], [4.565, 10.056, 8.936], [-2.012, 6.261, 8.93], [-4.415, 10.332, 8.94], [2.171, 6.524, 8.937], [8.739, 2.715, 8.916], [4.177, 1.82, 9.634], [-2.256, 5.637, 9.695], [-3.664, 10.293, 9.633], [2.928, 6.485, 9.625], [9.397, 2.79, 9.689], [-0.498, 10.689, 9.626], [6.072, 6.885, 9.635], [-0.517, 3.065, 9.637], [2.095, 1.381, 10.432], [2.1, 8.971, 10.429], [2.061, 1.925, 11.287], [1.775, 0.432, 10.584], [1.787, 8.019, 10.574], [4.34, 4.922, 10.431], [3.878, 4.616, 11.281], [0.152, 5.107, 10.436], [6.72, 1.288, 10.428], [0.65, 4.817, 11.271], [7.239, 1.078, 11.275], [6.099, 2.075, 10.581], [10.918, 1.12, 10.435], [10.447, 0.839, 11.287], [11.902, 1.297, 10.595], [6.728, 8.87, 10.426], [7.204, 8.569, 11.269], [5.326, 5.089, 10.597], [2.054, 9.512, 11.285], [-2.261, 8.714, 10.437], [-2.709, 8.387, 11.286], [-1.284, 8.936, 10.588], [8.593, 5.123, 10.81], [-0.428, 5.914, 10.631], [6.062, 9.611, 10.607], [4.158, 9.422, 9.628]], "held_atoms": [0, 1, 2, 3, 4, 5, 6, 7, 8, 9, 10, 11, 12, 13, 14, 15, 16, 17, 18, 19, 20, 21, 22, 23, 24, 25, 26, 27, 28, 29, 30, 31, 32, 33, 34, 35, 36, 37, 38, 39, 40, 41, 42, 43, 44, 45, 46, 47, 48, 49, 50, 51, 52, 53, 54, 55, 56, 57, 58, 59], "kicked_atoms": [153], "direction_of_the_kick": [0, 0, 1], "moves_of_over_0.2_Å_by_the_end_of_the_trial_at_6.45_eV": {"H 137": [-0.16, 0.13, -0.02], "H 144": [-0.13, 0.25, -0.03], "H 148": [-0.03, -0.17, 0.2], "Cl 153": [-0.08, 0.18, 2.68]}}, "notes_on_the_results": {"doubts": ["At 6.45 eV, Cl came clear with no moment, though it has an odd number of electrons when neutral. So it's probably an ion there, and the binding that remains, 2.45 eV (38% of the kick), includes the cost of making it neutral. As an ion, it may leave after a weaker kick."]}, "run_times": ["r²SCAN relaxation in VASP (157 atoms): 310 s on 32 vCPUs (AMD EPYC).", "single point in VASP (r²SCAN), 7 runs (156 to 157 atoms): 57 to 351 s each on 32 vCPUs (AMD EPYC).", "single points of a free atom or molecule in VASP, in several spin states (r²SCAN) (1 atoms): 31 s on 16 vCPUs (AMD EPYC).", "a leg of a r²SCAN trajectory in VASP, 3 runs (157 atoms): 1,939 to 2,188 s each on 32 vCPUs (AMD EPYC, Intel Xeon).", "single points in VASP (r²SCAN, r²SCAN+rVV10, PBEsol, RPBE), 2 runs (156 to 157 atoms): 130 to 281 s each on 32 vCPUs (AMD EPYC).", "single points of a free atom or molecule in VASP, in several spin states (r²SCAN, r²SCAN+rVV10, PBEsol, RPBE) (1 atoms): 41 s on 16 vCPUs (AMD EPYC).", "r²SCAN single point in VASP, with Bader's charges by critic2 (157 atoms): 105 s on 32 vCPUs (AMD EPYC).", "single points in VASP (r²SCAN, HSE06), 2 runs (156 to 157 atoms): 712 to 1,113 s each on 32 vCPUs (AMD EPYC).", "single points of a free atom or molecule in VASP, in several spin states (r²SCAN, HSE06) (1 atoms): 42 s on 16 vCPUs (Intel Xeon)."]}